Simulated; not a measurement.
{"formula": "La3ScSe6", "space_group": "Cmc2_1", "property": "spin–orbit splittings at the band edges", "method": {"name": "r²SCAN with spin–orbit coupling", "program": "dft", "known_error": "In our tests on 11 semiconductors with no atom heavier than tellurium, r²SCAN's split-off energies were typically 5% under the measured ones (in Carrier and Wei, arXiv:cond-mat/0403409), while its gaps are usually too narrow, and its spin splittings have had only one test against measurement (Sakano et al., arXiv:1205.3005)."}, "notes": ["The bands, and so the gap, were made self-consistent with spin–orbit coupling, with no atom moved.", "Coordinates of k are in the reciprocal axes of the conventional cell.", "The remaining notes are on the crystal's structure and ground state.", "The gap in r²SCAN+rVV10 is typically 20 to 30% too narrow, by our tests."], "caution": "The crystal's structure or ground state is in some doubt; see the notes after the results.", "values": {"r²SCAN_gap_without_the_coupling_eV": 2.27, "r²SCAN_gap_with_the_coupling_eV": 2.23, "valence_top_at": "near k = (0, 0.83, 0)", "conduction_bottom_at": "near k = (0, 0.13, 0.27)", "valence_spin_splitting_meV": 12, "valence_spin_splitting_coefficient_α_eV_Å": 0.1, "conduction_spin_splitting_meV": 4}, "structure": {"cell": {"a": 11.612, "b": 14.408, "c": 7.164}, "sites": [["La", "4a", 0, 0.0997, 0], ["La", "8b", 0.1846, 0.3991, 0.0815], ["Sc", "4a", 0, 0.3041, 0.6164], ["Se", "4a", 0, 0.2773, 0.2605], ["Se", "4a", 0, 0.465, 0.7783], ["Se", "8b", 0.1626, 0.0273, 0.2901], ["Se", "8b", 0.1662, 0.2345, 0.7977]], "relaxed_in": "r²SCAN+rVV10", "starting_structure": "a calculated one from the Alexandria database"}, "ground_state": {"method": "r²SCAN+rVV10", "program": "dft", "energy_above_hull_meV_per_atom": 103, "magnetic_order": "none"}, "notes_on_the_results": {"notes": ["Without the coupling, the valence edge at the zone-boundary point k = (0, 1, 0) has three levels within 201 meV. With it, the second pair of levels there lies 102 meV lower than the first, and the third 274 meV lower. The closest fit to one threefold level has a split-off energy of 175 meV. That doesn't count as a value, since without the coupling another level lies only 54 meV beyond them, and may be among those pairs.", "Without the coupling, the conduction edge isn't a threefold level that lies clear of the other bands, so it gets no split-off energy.", "Spins at the valence edge: the band's two branches lie 12 meV apart. The edge lies 0.073 Å⁻¹ from the zone-boundary point k = (0, 1, 0), where time reversal makes them meet, and 5.2 meV higher than the band there. Near that point they part by 2αk, with a linear coefficient α of 0.10 eV Å across [0 0 1] and next to nothing along it. The spins circle round the point at right angles to k, in Rashba's pattern. Their component along any one axis makes up at most 64% of their squared length, with each direction of k weighted by its splitting squared. But the spin–orbit field that splits the branches keeps less to one axis than the spins do, since they follow it more fully along some axes than along others. The field's share, which is the largest α² over the sum of α² along α's three principal axes, is 53%, and counts as the overall share. Rashba's pattern makes up 98% of the spins' squared length, with the same weights.", "Spins at the conduction edge: the band's two branches lie 3.7 meV apart. The edge is a valley away from the k-points at which time reversal makes them meet, so it has no linear coefficient.", "The remaining notes are on the crystal's structure and ground state.", "The crystal lies 103 meV per atom above another structure of this formula, one built by analogy with a form of Sm₃CrSe₆, in space group Pnnm."]}, "run_times": {"this_property": ["r²SCAN single point, 2 runs (20 atoms): 23 s (16 k-points) and 61 s (64 k-points) on 4 vCPUs (Intel Xeon).", "r²SCAN single point with band energies, 2 runs (20 atoms, 16 k-points): 41 s (bands at 47 k-points) and 54 s (bands at 27 k-points) on 16 vCPUs (Intel Xeon).", "r²SCAN single point with band energies (20 atoms, 16 k-points, bands at 11 k-points): 55 s on 4 vCPUs (Intel Xeon).", "r²SCAN+SOC single point with band energies (20 atoms, 16 k-points, with a search for the band edges over many further k-points): 5.8 min on 16 vCPUs (Intel Xeon).", "Together these used 2.1 vCPU-hours."]}}